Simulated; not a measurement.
{"formula": "Ca3InN3", "space_group": "Cmcm", "property": "infrared spectrum", "method": {"name": "r²SCAN, from the harmonic vibrations at Γ and the Born charges", "program": "dft", "known_error": "In our tests of r²SCAN on 200 measured infrared and Raman lines of 41 crystals, half of the frequencies were within 1.6% and nine in ten within 7%, soft ones worst, but no intensity was compared with a measurement."}, "notes": ["By symmetry, the optical modes are 7Ag + 7B1g + 2B2g + 5B3g, seen in Raman spectra alone; 4B1u + 6B2u + 6B3u, seen in infrared spectra alone; and 2Au, seen in neither.", "Only a few kinds of bond are examined in naming a mode's motion, so it may also stretch others.", "The lines are at their harmonic, transverse frequencies. Stability away from Γ wasn't calculated. Intensities are areas, averaged over directions and for a mole of the formula as it's written. A relative one has the largest as 100, and is null where symmetry forbids the line. Brackets give the direction of the field that is absorbed. Only the main shares of the kinetic energy are given."], "caution": "The crystal's structure or ground state is in some doubt; see the notes after the results.", "values": {"infrared_active_lines": 16, "strongest_line_cm-1": 472, "its_intensity_km_per_mol": 2399, "total_intensity_km_per_mol": 6882, "highest_polar_longitudinal_frequency_cm-1": 608, "lines": [{"frequency_cm-1": 100, "symmetry": "B1g", "relative_intensity": null, "raman_active": true, "kinetic_energy": "Ca 46%, In 46%"}, {"frequency_cm-1": 104, "symmetry": "B3g", "relative_intensity": null, "raman_active": true, "kinetic_energy": "In 97%", "motion": "shifts InN₃ groups"}, {"frequency_cm-1": 105, "symmetry": "Ag", "relative_intensity": null, "raman_active": true, "kinetic_energy": "In 85%", "motion": "shifts InN₃ groups"}, {"frequency_cm-1": 123, "symmetry": "B1g", "relative_intensity": null, "raman_active": true, "kinetic_energy": "Ca 48%, In 36%, N 16%"}, {"frequency_cm-1": 129, "symmetry": "B3u (∥ a)", "relative_intensity": 5, "raman_active": false, "kinetic_energy": "Ca 83%, In 15%"}, {"frequency_cm-1": 141, "symmetry": "B1u (∥ c)", "relative_intensity": 0, "raman_active": false, "kinetic_energy": "In 58%, Ca 37%"}, {"frequency_cm-1": 158, "symmetry": "B2u (∥ b)", "relative_intensity": 3, "raman_active": false, "kinetic_energy": "Ca 58%, In 39%"}, {"frequency_cm-1": 190, "symmetry": "B1g", "relative_intensity": null, "raman_active": true, "kinetic_energy": "Ca 84%, N 15%"}, {"frequency_cm-1": 191, "symmetry": "B3g", "relative_intensity": null, "raman_active": true, "kinetic_energy": "Ca 86%"}, {"frequency_cm-1": 193, "symmetry": "B1u (∥ c)", "relative_intensity": 1, "raman_active": false, "kinetic_energy": "Ca 80%, N 20%"}, {"frequency_cm-1": 196, "symmetry": "B2g", "relative_intensity": null, "raman_active": true, "kinetic_energy": "Ca 93%"}, {"frequency_cm-1": 197, "symmetry": "B2u (∥ b)", "relative_intensity": 3, "raman_active": false, "kinetic_energy": "Ca 82%"}, {"frequency_cm-1": 200, "symmetry": "Ag", "relative_intensity": null, "raman_active": true, "kinetic_energy": "Ca 92%"}, {"frequency_cm-1": 205, "symmetry": "B1g", "relative_intensity": null, "raman_active": true, "kinetic_energy": "Ca 91%"}, {"frequency_cm-1": 207, "symmetry": "Au", "relative_intensity": null, "raman_active": false, "kinetic_energy": "Ca 92%"}, {"frequency_cm-1": 221, "symmetry": "B3u (∥ a)", "relative_intensity": 9, "raman_active": false, "kinetic_energy": "Ca 75%, In 20%"}, {"frequency_cm-1": 228, "symmetry": "Ag", "relative_intensity": null, "raman_active": true, "kinetic_energy": "Ca 85%"}, {"frequency_cm-1": 235, "symmetry": "B2u (∥ b)", "relative_intensity": 43, "raman_active": false, "kinetic_energy": "N 85%", "motion": "bends InN₃ groups"}, {"frequency_cm-1": 264, "symmetry": "B1u (∥ c)", "relative_intensity": 0, "raman_active": false, "kinetic_energy": "N 80%, Ca 20%", "motion": "turns InN₃ groups"}, {"frequency_cm-1": 269, "symmetry": "B3g", "relative_intensity": null, "raman_active": true, "kinetic_energy": "Ca 82%, N 17%"}, {"frequency_cm-1": 274, "symmetry": "B3u (∥ a)", "relative_intensity": 5, "raman_active": false, "kinetic_energy": "Ca 86%"}, {"frequency_cm-1": 289, "symmetry": "B2u (∥ b)", "relative_intensity": 0, "raman_active": false, "kinetic_energy": "Ca 95%"}, {"frequency_cm-1": 290, "symmetry": "B1u (∥ c)", "relative_intensity": 56, "raman_active": false, "kinetic_energy": "N 79%, Ca 20%", "motion": "bends InN₃ groups"}, {"frequency_cm-1": 293, "symmetry": "B3g", "relative_intensity": null, "raman_active": true, "kinetic_energy": "N 75%, Ca 25%", "motion": "turns InN₃ groups"}, {"frequency_cm-1": 297, "symmetry": "B3u (∥ a)", "relative_intensity": 2, "raman_active": false, "kinetic_energy": "N 99%", "motion": "turns InN₃ groups"}, {"frequency_cm-1": 298, "symmetry": "B2g", "relative_intensity": null, "raman_active": true, "kinetic_energy": "N 93%", "motion": "turns InN₃ groups"}, {"frequency_cm-1": 305, "symmetry": "Ag", "relative_intensity": null, "raman_active": true, "kinetic_energy": "Ca 98%"}, {"frequency_cm-1": 306, "symmetry": "Au", "relative_intensity": null, "raman_active": false, "kinetic_energy": "N 92%", "motion": "turns InN₃ groups"}, {"frequency_cm-1": 323, "symmetry": "B1g", "relative_intensity": null, "raman_active": true, "kinetic_energy": "N 77%, Ca 21%", "motion": "turns InN₃ groups"}, {"frequency_cm-1": 336, "symmetry": "Ag", "relative_intensity": null, "raman_active": true, "kinetic_energy": "N 86%", "motion": "bends InN₃ groups"}, {"frequency_cm-1": 350, "symmetry": "B3g", "relative_intensity": null, "raman_active": true, "kinetic_energy": "N 96%", "motion": "bends InN₃ groups"}, {"frequency_cm-1": 443, "symmetry": "B2u (∥ b)", "relative_intensity": 54, "raman_active": false, "kinetic_energy": "N 92%", "motion": "stretches In–N antisymmetrically"}, {"frequency_cm-1": 460, "symmetry": "Ag", "relative_intensity": null, "raman_active": true, "kinetic_energy": "N 95%", "motion": "stretches In–N antisymmetrically"}, {"frequency_cm-1": 472, "symmetry": "B3u (∥ a)", "relative_intensity": 100, "raman_active": false, "kinetic_energy": "N 83%"}, {"frequency_cm-1": 515, "symmetry": "B1g", "relative_intensity": null, "raman_active": true, "kinetic_energy": "N 91%"}, {"frequency_cm-1": 519, "symmetry": "B1g", "relative_intensity": null, "raman_active": true, "kinetic_energy": "N 83%", "motion": "stretches In–N antisymmetrically"}, {"frequency_cm-1": 570, "symmetry": "B3u (∥ a)", "relative_intensity": 6, "raman_active": false, "kinetic_energy": "N 92%", "motion": "stretches In–N antisymmetrically"}, {"frequency_cm-1": 583, "symmetry": "B2u (∥ b)", "relative_intensity": 0, "raman_active": false, "kinetic_energy": "N 97%", "motion": "stretches In–N symmetrically"}, {"frequency_cm-1": 590, "symmetry": "Ag", "relative_intensity": null, "raman_active": true, "kinetic_energy": "N 99%", "motion": "stretches In–N symmetrically"}]}, "structure": {"cell": {"a": 9.132, "b": 10.407, "c": 5.031}, "sites": [["Ca", "4c", 0, 0.1026, 0.25], ["Ca", "8g", 0.2464, 0.3791, 0.25], ["In", "4c", 0, 0.6707, 0.25], ["N", "4c", 0, 0.881, 0.25], ["N", "8g", 0.2227, 0.6233, 0.25]], "relaxed_in": "r²SCAN", "starting_structure": "a calculated one from the Open Quantum Materials Database"}, "ground_state": {"method": "r²SCAN", "program": "dft", "energy_above_hull_meV_per_atom": 57, "magnetic_order": "none"}, "notes_on_the_results": {"notes": ["The Born charges, as means over directions and each element's atoms, are 2.34 for Ca, 1.63 for In and −2.88 for N. A line's dipole needn't follow from the mean Born charges, since their principal values run from 1.78 to 3.45 for Ca, from −0.17 to 2.79 for In and from −3.68 to −2.18 for N.", "The remaining notes are on the crystal's structure and ground state.", "In r²SCAN, a gap as narrow as this crystal's is often half the real one, or less."]}, "run_times": {"this_property": ["r²SCAN DFPT Γ-point phonons, permittivity and Born charges with their ground state (14 atoms, 168 k-points, further k-points of its own for the field's response): 2.4 min on 16 vCPUs (Intel Xeon)."]}}